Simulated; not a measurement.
{"material": "amorphous ZrO₂", "defect": "N in place of O", "method": "These results are calculated by density functional theory, in the hybrid HSE06 unless a key names another functional. The film is modelled by 6 periodic cells, with no surface, which were chosen from 12 for a low energy and a wide gap. First the learned potential PET-MAD-S 1.6 quenched them from the melt at about 70 K/ps, with springs to keep hot anions from pairing. r²SCAN then aged each by keeping whichever of over 100 local disturbances lowered it, and r²SCAN+rVV10 relaxed it to zero stress. Plain r²SCAN then relaxed its atoms once more. Each site is a random O atom of a cell. The film only relaxes about the defect, and isn't melted or annealed with it, so an impurity that was there during growth may be bonded otherwise. Our plane-wave PAW DFT code relaxed each charge at fixed volume and spin, first in r²SCAN (500 eV) from distorted starts and from the neighbouring charges' structures, and then in HSE06 (450 eV) from the best of those, at Γ. Spin–orbit coupling and zero-point motion are left out. Charged cells have Kumagai and Oba's correction, and vertical levels that of Gake et al., both in our own code, with the film's dielectric constants from perturbation theory in r²SCAN, at Γ in one to three of its cells.", "known_error": "In our tests, mostly on vacancies, H and main-group guests in oxides and nitrides, a site's thermodynamic level in HSE06 moved by 0.05 eV in VASP at the same structures (root mean square), by 0.2 in a cell four times as large, and by 0.2 with 60% more starts, which moved a mean of six sites by 0.1. Most hardly moved, and a few by 1 eV or more. Those starts moved HSE06's vertical levels by 0.4 eV, and formation energies in both HSE06 and r²SCAN by 0.2, apart from two sites in Si₃N₄. Where we compared them, HSE06's gaps of such cells lay from about 1.5 eV under measured ones (SiO₂ and AlN) to about 1 over (Nb₂O₅), so whether a level near an edge is in a real film's gap isn't settled.", "check_against_measurements": "In HSE06, eleven vertical levels in amorphous oxides were 0.9 eV from measured absorption, photoemission and detrapping energies (root mean square), which misses our bar of 0.6, though an absorption also has the attraction that these leave out. The error in a change was 1.2 eV, against 2.1 for predicting none. HSE06's thermodynamic levels in two silicate glasses failed against redox potentials in melts: under 80% of pairs were in order, and changes were worse than predicting none. A melt compensates each charge and these cells don't, and the errors follow the defect's charge, by about 1 eV for each unit.", "definitions": "A level is the Fermi level at which two relaxed charges are equal in energy, whatever barrier lies between them. A vertical level keeps the atoms of its first charge, and has no attraction between electron and hole. Each method's edges are its own highest filled and lowest empty levels of the same cell with nothing added. They can be tail states, and they and the film's own traps can lie on the miscoordinated atoms that a fast quench leaves. U is the level at which a charge gains an electron less that at which it loses one. It is given only at sites where every carrier is on or beside the defect, so its mean needn't be the difference of the mean levels. A carrier counts as spread if under about half of it lies in a sphere of 15 atoms' volume. So small a cell can't hold a shallow, hydrogen-like state. A state with no unpaired electron is spin-restricted. Each method has its own state of each charge, which is the lowest that it found, except that one with a spread carrier has to be 0.7 eV lower to count, and one with a carrier trapped elsewhere 0.5 eV. Charges that weren't tried can be lower, as the film itself can trap further carriers. A bond is any contact within 0.45 Å of the covalent radii's sum that no third atom bridges at over 80°. Formation energies have the Fermi level at the method's own valence edge, and exchange atoms with N₂ molecules and O₂ molecules. They leave out what the glass itself gained, where undoing the defect shows a gain.", "charges_tried": ["+1", "0", "−1"], "sites": 6, "levels": [{"charges": "+1/0", "above_valence_edge_in_hse06_ev": {"mean": 2.67, "standard_deviation": 0.35, "sites": 6}, "below_conduction_edge_in_hse06_ev": {"mean": 2.54, "standard_deviation": 0.3, "sites": 6}, "above_valence_edge_by_site_in_hse06_ev": [2.61, 2.62, 3.11, 2.06, 2.81, 2.78], "above_valence_edge_in_r2scan_ev": {"mean": 1.68, "standard_deviation": 0.35, "sites": 6}}, {"charges": "0/−1", "above_valence_edge_in_hse06_ev": {"mean": 1.97, "standard_deviation": 0.45, "sites": 6}, "below_conduction_edge_in_hse06_ev": {"mean": 3.24, "standard_deviation": 0.47, "sites": 6}, "above_valence_edge_by_site_in_hse06_ev": [2.2, 1.33, 2.57, 1.55, 2.08, 2.09], "above_valence_edge_in_r2scan_ev": {"mean": 1.23, "standard_deviation": 0.43, "sites": 6}}, {"charges": "+1/−1", "above_valence_edge_in_hse06_ev": {"mean": 2.32, "standard_deviation": 0.37, "sites": 6}, "below_conduction_edge_in_hse06_ev": {"mean": 2.89, "standard_deviation": 0.37, "sites": 6}, "above_valence_edge_by_site_in_hse06_ev": [2.41, 1.97, 2.84, 1.8, 2.44, 2.44], "above_valence_edge_in_r2scan_ev": {"mean": 1.45, "standard_deviation": 0.38, "sites": 6}}], "vertical_levels": [{"from_charge": "0", "to_charge": "+1", "above_valence_edge_in_hse06_ev": {"mean": 0.24, "standard_deviation": 0.18, "sites": 5}, "below_conduction_edge_in_hse06_ev": {"mean": 5.01, "standard_deviation": 0.24, "sites": 5}, "above_valence_edge_by_site_in_hse06_ev": [0.13, -0.01, 0.37, null, 0.41, 0.31], "notes_on_hse06": ["At 1 of the 6 sites it lies within the valence band.", "At 1 of the 6 sites there is no value, as a carrier lay away from the defect, the orbital nearest the gap wasn't the defect's, the changed state wasn't found on it, or a calculation failed. The mean leaves such sites out."]}, {"from_charge": "0", "to_charge": "−1", "above_valence_edge_in_hse06_ev": {"mean": 3.22, "standard_deviation": 0.47, "sites": 6}, "below_conduction_edge_in_hse06_ev": {"mean": 1.99, "standard_deviation": 0.51, "sites": 6}, "above_valence_edge_by_site_in_hse06_ev": [3.43, 2.47, 3.84, 2.9, 3.38, 3.3]}, {"from_charge": "−1", "to_charge": "0", "above_valence_edge_in_hse06_ev": {"mean": 0.81, "standard_deviation": 0.4, "sites": 6}, "below_conduction_edge_in_hse06_ev": {"mean": 4.4, "standard_deviation": 0.4, "sites": 6}, "above_valence_edge_by_site_in_hse06_ev": [0.98, 0.37, 1.35, 0.3, 0.93, 0.92]}], "u_by_charge_in_hse06_ev": {"0": {"mean": -0.7, "standard_deviation": 0.31, "sites": 6}}, "states_in_hse06": [{"charge": "+1", "sites_by_where_its_carriers_lie": {"on or beside the defect": 6}, "sites_where_it_is_the_lowest_of_the_charges_tried_somewhere_in_the_gap": 6, "sites_by_unpaired_electrons": {"0": 6}, "sites_with_a_new_bond_between_anions": {"N–O": 6}, "bonds_of_the_added_N": {"Zr": {"mean_number": 3.3, "mean_length_angstrom": 2.25}, "O": {"mean_number": 1.0, "mean_length_angstrom": 1.47}}, "formation_energy_in_hse06_ev": {"mean": 2.77, "standard_deviation": 0.45, "sites": 6}, "formation_energy_in_r2scan_ev": {"mean": 3.68, "standard_deviation": 0.49, "sites": 6}}, {"charge": "0", "sites_by_where_its_carriers_lie": {"on or beside the defect": 6}, "sites_where_it_is_the_lowest_of_the_charges_tried_somewhere_in_the_gap": 0, "sites_by_unpaired_electrons": {"1": 6}, "sites_by_element_with_most_spin": {"N": 6}, "spin_on_the_added_N_where_the_state_has_unpaired_electrons": {"mean": 0.8, "standard_deviation": 0.06, "sites": 6}, "bonds_of_the_added_N": {"Zr": {"mean_number": 3.3, "mean_length_angstrom": 2.19}}, "formation_energy_in_hse06_ev": {"mean": 5.43, "standard_deviation": 0.25, "sites": 6}, "formation_energy_in_r2scan_ev": {"mean": 5.36, "standard_deviation": 0.22, "sites": 6}}, {"charge": "−1", "sites_where_it_is_the_lowest_of_the_charges_tried_somewhere_in_the_gap": 6, "sites_by_unpaired_electrons": {"0": 6}, "bonds_of_the_added_N": {"Zr": {"mean_number": 3.5, "mean_length_angstrom": 2.12}}, "formation_energy_in_hse06_ev": {"mean": 7.4, "standard_deviation": 0.31, "sites": 6}, "formation_energy_in_r2scan_ev": {"mean": 6.59, "standard_deviation": 0.31, "sites": 6}}], "film": {"cells": 6, "atoms_in_a_cell": {"O": 72, "Zr": 36}, "atoms_of_all_its_cells_by_number_of_bonds_in_r2scan": {"O": {"2": 12, "3": 262, "4": 156, "5": 2}, "Zr": {"5": 6, "6": 79, "7": 109, "8": 21, "9": 1}}, "density_in_r2scan_rvv10_g_per_cm3": 5.51, "static_dielectric_constant_in_r2scan": 21.55, "electronic_dielectric_constant_in_r2scan": 4.72, "gap_in_hse06_ev": 5.21, "gap_in_r2scan_ev": 4.05, "cells_found_to_trap_one_hole_stably_with_nothing_added_in_hse06": "6 of 6", "level_of_that_hole_above_valence_edge_in_hse06_ev": {"mean": 0.97, "standard_deviation": 0.06, "sites": 6}, "cells_found_to_trap_one_electron_stably_with_nothing_added_in_hse06": "6 of 6", "level_of_that_electron_above_valence_edge_in_hse06_ev": {"mean": 4.61, "standard_deviation": 0.12, "sites": 6}}, "run_times": ["a batch of r²SCAN relaxations in our DFT code, 67 runs (108 atoms): 10 to 467 s each on 16 vCPUs (AMD EPYC, Intel Xeon).", "a batch of HSE06 relaxations in our DFT code, 32 runs (2 to 108 atoms): 13 to 247 s each on 16 vCPUs (AMD EPYC).", "a batch of HSE06 single points in our DFT code, 6 runs (108 atoms): 154 to 384 s each on 16 vCPUs (AMD EPYC)."]}